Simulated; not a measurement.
{"formula": "Rb2TcBr2Cl4", "space_group": "I4/mmm", "property": "altermagnetism and spin splitting", "method": {"name": "r²SCAN+rVV10", "program": "dft", "known_error": "Its classing of a given order agreed with a second analysis for all 137 antiferromagnets in our tests, so it is as sure as the calculated order and structure."}, "notes": ["In the calculated order, spins are opposed in all of the Tc–Tc pairs at 7.10 Å and in none at 7.13 Å. The real crystal's pattern can be another.", "The remaining notes are on the crystal's structure and ground state.", "Without a U, the gap in r²SCAN+rVV10 of a compound with moments on an open d shell can be several times too narrow.", "r²SCAN+rVV10 can choose the wrong magnetic order, or give one to a crystal that really has none."], "structure": {"cell": {"a": 7.131, "c": 10.01}, "sites": [["Rb", "4d", 0, 0.5, 0.25], ["Tc", "2a", 0, 0, 0], ["Br", "4e", 0, 0, 0.2514], ["Cl", "8h", 0.2343, 0.2343, 0]], "relaxed_in": "r²SCAN+rVV10", "starting_structure": "a calculated one from the Alexandria database"}, "values": {"is_altermagnet": false, "largest_spin_moment_within_a_sphere_μB": 2.07}, "ground_state": {"method": "r²SCAN+rVV10", "program": "dft", "energy_above_hull_meV_per_atom": 4, "magnetic_order": "antiferromagnetic"}, "notes_on_the_results": {"notes": ["It isn't an altermagnet, since a translation takes one spin's atoms to the other's, which makes the two spins' bands the same at every k-point. None of the orders that were searched is one."]}}